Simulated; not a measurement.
{"formula": "BaYZn2Ge2", "space_group": "P6_3/mmc", "property": "electric field gradients and quadrupole couplings", "method": {"name": "r²SCAN", "program": "dft", "known_error": "In our tests on 74 crystals, none a known magnet or with a U, 83 quadrupole couplings lay typically 10% from the measured ones, but small ones can be far off, and in four salts with nearly degenerate d orbitals Fe's Mössbauer splittings were mostly 1.6 to 3 times too large."}, "notes": ["The gradients are for atoms at rest. Vzz is the tensor's principal value of largest size. A coupling is the size of eQVzz/h, for the isotope's tabulated quadrupole moment Q (Stone, IAEA, INDC(NDS)-0833, 2021).", "The gradients are those of the magnetic state, whose order, uneven filling of the orbitals or slight distortion can give a site a gradient or an asymmetry that the structure's symmetry forbids. Where it makes a site's atoms differ, the largest is given. An NQR line leaves out the hyperfine field of that order, which would split it."], "caution": "Some of these results are doubtful; see the notes after them.", "structure": {"cell": {"a": 4.26, "c": 18.04}, "sites": [["Ba", "2b", 0, 0, 0.25], ["Y", "2a", 0, 0, 0], ["Zn", "4f", "1/3", "2/3", 0.1061], ["Ge", "4f", "1/3", "2/3", 0.609]], "relaxed_in": "r²SCAN", "starting_structure": "a calculated one, made by putting other elements into a structure from the Materials Project or the Crystallography Open Database and relaxing it with the learned potential PET-OMat"}, "values": {"sites": {"Ba": {"Vzz_1e21_V_per_m2": -6.81, "asymmetry": 0.0, "isotope": "137Ba", "quadrupole_coupling_size_MHz": 38.8, "highest_NQR_line_MHz": 19.4}, "Y": {"Vzz_1e21_V_per_m2": 1.03, "asymmetry": 0.0}, "Zn": {"Vzz_1e21_V_per_m2": 5.79, "asymmetry": 0.0, "Vzz_axis": "along c", "isotope": "67Zn", "quadrupole_coupling_size_MHz": 17.1, "highest_NQR_line_MHz": 5.12}, "Ge": {"Vzz_1e21_V_per_m2": -1.53, "asymmetry": 0.0, "isotope": "73Ge", "quadrupole_coupling_size_MHz": 7.24, "highest_NQR_line_MHz": 1.21}}}, "ground_state": {"method": "r²SCAN", "program": "dft", "energy_above_hull_meV_per_atom": 28, "magnetic_order": "ferromagnetic"}, "notes_on_the_results": {"notes": ["At Ba, Y and Ge, a coarser mesh of k-points may change the gradient by up to a quarter, or by 0.04 × 10²¹ V/m² where it is small.", "The remaining notes are on the crystal's structure and ground state.", "DFT often gives a metal weak moments that the real one lacks, so this one's may not be real."]}, "run_times": {"this_property": ["r²SCAN single point with electric field gradients, 2 runs (12 atoms, spin-polarised): 29 s (432 k-points) and 46 s (900 k-points) on 16 vCPUs (AMD EPYC)."]}}